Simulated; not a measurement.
{"formula": "KAg5F6", "space_group": "C2/m", "property": "effective masses", "method": {"name": "r²SCAN without spin–orbit coupling or phonons, as the bare bands' conductivity masses, averaged over each edge's carriers at 300 K", "program": "The DFT code and BoltzTraP2 26.3.1"}, "notes": ["A carrier's mass is the harmonic mean over directions.", "The distance to the next band is the least at one k-point, among the states within 0.1 eV of the edge.", "Coordinates of k are in the reciprocal axes of the conventional cell.", "The remaining notes are on the crystal's structure and ground state.", "r²SCAN puts Cu's and Ag's filled d levels too high, so such a compound's gap is typically 1 to 2 eV too narrow, and can close."], "caution": "Some of these results are doubtful; see the notes after them.", "structure": {"cell": {"a": 6.324, "b": 9.93, "c": 5.996, "beta": 103.74}, "sites": [["K", "2a", 0, 0, 0], ["Ag", "2d", 0, 0.5, 0.5], ["Ag", "4g", 0, 0.3514, 0], ["Ag", "4h", 0, 0.1848, 0.5], ["F", "4i", 0.2383, 0, 0.7005], ["F", "8j", 0.2514, 0.321, 0.7692]], "relaxed_in": "r²SCAN", "starting_structure": "a calculated one from the Alexandria database"}, "values": {"electron_mass_mₑ": 0.55, "electron_masses_by_direction_mₑ": {"at 9° from [10−1]": 0.48, "at 12° from [101]": 0.57, "along b": 0.61}, "electron_density_of_states_mass_mₑ": 0.55, "effective_density_of_conduction_states_at_300_K_per_cm3": 1e+19, "conduction_bottom_at": "Γ", "distance_to_the_next_conduction_band_eV": 4.19, "hole_mass_mₑ": 2.7, "hole_masses_by_direction_mₑ": {"at 2° from [10−1]": 1.1, "at 6° from [101]": 11, "along b": 19}, "hole_density_of_states_mass_mₑ": 9.1, "effective_density_of_valence_states_at_300_K_per_cm3": 6.9e+20, "valence_top_at": "near k = (0.76, 0, −0.28)", "distance_to_the_next_valence_band_eV": 0.01}, "ground_state": {"method": "r²SCAN", "program": "dft", "energy_above_hull_meV_per_atom": 32, "magnetic_order": "none"}, "notes_on_the_results": {"notes": ["The valence band comes within 0.02 eV of its top at Γ too.", "The gap of these bands, 0.71 eV, is well under HSE06's with spin–orbit coupling, 1.97, so their edges may be other states than the real ones, or have other shapes."], "on_the_method": {"known_error": "These bands' gap is far from HSE06's, which our tests don't cover, and a light band's mass can then be off by a factor of two or more."}}, "run_times": {"this_property": ["r²SCAN single point with band energies, 5 runs (12 atoms, 128 k-points): from 10 s (bands at 263 k-points) to 25 s (bands at 320 k-points) on 16 vCPUs (Intel Xeon), summing to 76 s.", "r²SCAN single point with band energies (12 atoms, 128 k-points, bands at 1 k-point): 16 s on 4 vCPUs (Intel Xeon).", "BoltzTraP2, band interpolation and Boltzmann transport (12 atoms, 6 bands, 608 irreducible k-points): 7 s on 4 vCPUs (Intel Xeon).", "Together these used 22 vCPU-minutes."]}}